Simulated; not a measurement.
{"formula": "Ag5Cl8", "space_group": "C2/m", "property": "orbital make-up of the electronic states", "method": {"name": "r²SCAN+rVV10, with Löwdin's projections of the states", "program": "our DFT code", "known_error": "In our tests on 61 crystals, our DFT code and VASP agreed within 0.05 eV on a centre and 1 point on a share nine times in ten, but another choice of orbitals often changes a share by 10 to 60% of itself, and typically moves a centre by 0.1 eV, or by 0.3 for an early metal's d and 0.7 for a metal's p."}, "notes": ["Our DFT code projects the states on free atoms' orbitals, made orthogonal by Löwdin's method, and our own script averages over energy, so counts and shares are approximate.", "A shell's centre is the mean energy of the middle 80% of its filled states, over all its element's atoms, and its marks are the means around their 10% and 90% points. Its count includes its share of the bonds, so a formally empty shell has one too.", "Energies are from the Fermi level, and states are counted down to −12 eV, or −17 for Cl 3p. A shell may have gaps between its marks, so its centre is a mean and needn't be a level. Weight in a distant band can pull a mark far out, and the centre too.", "Densities of states are of both spins, and are converged to about 5%, except beside narrow peaks and in dips. Those at the Fermi level are averaged over about 0.1 eV, so beside a steep edge they take in its tail.", "The rest of the states lies in shells that aren't named, such as most elements' outer s, or in no orbital, as between the atoms. Most metals' empty p shells aren't projected on, so their neighbours' counts and shares take in part of that weight.", "The remaining notes are on the crystal's structure and ground state.", "Without a U, r²SCAN+rVV10 can turn an insulating oxide or halide with moments into a metal.", "r²SCAN+rVV10 can give a metal moments that are too large, or that the real one lacks, and can choose the wrong order."], "caution": "The crystal's structure or ground state is in some doubt; see the notes after the results.", "structure": {"cell": {"a": 11.977, "b": 7.305, "c": 8.83, "beta": 128.32}, "sites": [["Ag", "2a", 0, 0, 0], ["Ag", "4h", 0, 0.2548, 0.5], ["Ag", "4i", 0.2714, 0, 0.0121], ["Cl", "4i", 0.0434, 0, 0.353], ["Cl", "4i", 0.4466, 0, 0.6422], ["Cl", "8j", 0.1936, 0.2454, 0.1488]], "relaxed_in": "r²SCAN+rVV10", "starting_structure": "a calculated one from the Alexandria database"}, "values": {"filled_shells": {"Ag 4d": {"electrons_per_atom": 9.7, "centre_eV": -2.98, "lower_mark_eV": -4.7, "upper_mark_eV": -1.1}, "Cl 3p": {"electrons_per_atom": 5.5, "centre_eV": -2.89, "lower_mark_eV": -4.9, "upper_mark_eV": -0.7}}, "states_at_the_fermi_level_per_eV_per_atom": 0.44, "mean_states_per_eV_per_atom_in_ranges_from_the_fermi_level": {"−1.5 to 0 eV": 0.78, "−0.3 to 0 eV": 0.72, "0 to 0.3 eV": 0.54, "0 to 1.5 eV": 0.16}, "shares_at_the_fermi_level_percent": {"Cl 3p": 57, "Ag 4d": 41, "the rest": 2}, "states_at_the_fermi_level_per_eV_per_atom_of_its_element": {"Ag 4d": 0.47, "Cl 3p": 0.4}}, "ground_state": {"method": "r²SCAN+rVV10", "program": "our DFT code", "energy_above_hull_meV_per_atom": 30, "magnetic_order": "ferromagnetic", "kind_of_order_is_decided_in_this_method": false}, "notes_on_the_results": {"notes": ["Within 1.5 eV of the Fermi level the density of states, per eV and atom and averaged over about 0.1 eV, is highest (1.15) at −0.75 eV. It stays above half of that from −1.03 to −0.08 eV. Within 1.5 eV of the Fermi level it is lowest (0.000) at the upper end of that range.", "The remaining notes are on the crystal's structure and ground state.", "The magnetic order is undecided, since the lowest states are too close to rank with confidence."]}, "run_times": {"this_property": ["Our DFT code, r²SCAN+rVV10 single point with density of states (13 atoms, 7×7×7 k-mesh, 12×12×12 k-mesh for the density of states, spin-polarised): 2.8 min on 16 vCPUs (Intel Xeon)."]}}